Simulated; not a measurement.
{"formula": "MnSn4Te5", "space_group": "I4", "property": "band gap", "method": {"name": "HSE06, without phonons or spin–orbit coupling, but for the values that name the coupling", "program": "dft", "known_error": "In our tests on eight chalcogenides of divalent manganese, HSE06 missed the measured gap by 0.3 eV on average, and was about 1 eV too narrow in the one oxide."}, "notes": ["Whether the gap is direct is judged in the zone of the magnetic cell, which is twice as large as the crystal's primitive cell and folds its bands.", "HSE06 can hold up moments and open a false gap in a compound that is really a metal, as many with one d electron or a mixed valence are.", "That is with the moments along c, and is only an estimate, since a magnet's band edges may be other states in the two methods.", "The remaining notes are on the crystal's structure and ground state.", "r²SCAN+rVV10 can choose the wrong magnetic order, or give one to a crystal that really has none."], "caution": "The crystal's structure or ground state is in some doubt; see the notes after the results.", "structure": {"cell": {"a": 9.836, "c": 6.28}, "sites": [["Mn", "2a", 0, 0, 0], ["Sn", "8c", 0.0987, 0.299, 0.5208], ["Te", "2a", 0, 0, 0.5327], ["Te", "8c", 0.0948, 0.2834, 0.0279]], "relaxed_in": "r²SCAN+rVV10", "starting_structure": "a calculated one from the Alexandria database"}, "values": {"band_gap_eV": 0.41, "gap_type": "indirect", "least_direct_gap_eV": 0.6, "band_gap_with_spin_orbit_eV": 0.37}, "ground_state": {"method": "r²SCAN+rVV10", "program": "dft", "energy_above_hull_meV_per_atom": 30, "band_gap_eV": 0.24, "band_gap_with_spin_orbit_eV": 0.19, "magnetic_order": "antiferromagnetic"}, "notes_on_the_results": {"notes": ["The gap with spin–orbit coupling is HSE06's, less the 0.04 eV that the coupling takes from the gap in r²SCAN+rVV10 on this structure.", "The coupling changes the ground state's gap, and its direct gaps on average, by so little that the bands are taken not to be inverted by it.", "The remaining notes are on the crystal's structure and ground state.", "The ground state's band edges weren't searched for again with spin–orbit coupling, so its gap with that may be too wide.", "Calculated moments can open a gap as narrow as this crystal's in one that is really a metal, as r²SCAN's do in TaSe₂, though a real gap may also be wider."]}, "run_times": {"this_property": ["HSE06 single point with band energies, 3 runs (20 atoms, 18 k-points, spin-polarised): from 4.8 min (bands at 13 k-points) to 5.0 min (bands at 15 k-points) on 32 vCPUs (AMD EPYC), summing to 15 min.", "PBEsol+U single point (20 atoms, 6 k-points, spin-polarised): 20 s on 4 vCPUs (AMD EPYC).", "HSE06 single point (20 atoms, 18 k-points, spin-polarised): 8.7 min on 32 vCPUs (AMD EPYC).", "Together these used 13 vCPU-hours."]}}